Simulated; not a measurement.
{"formula": "V(CO3)2", "space_group": "P2_1/c", "property": "orbital make-up of the electronic states", "method": {"name": "r²SCAN+U (U = 1 eV on V), with Löwdin's projections of the states", "program": "our DFT code", "known_error": "In our tests on eleven compounds of Cr to Ni, VASP's U, which acts on other orbitals than our DFT code's, gave the d states 1 to 9 points more of the valence edge, in one made the lowest empty state another band's, and moved the d states' centre up by up to 0.4 eV and the anion's p down by up to 0.6 in the five where those were compared, while another choice of orbitals often changes a share by 10 to 60% of itself."}, "notes": ["Our DFT code projects the states on free atoms' orbitals, made orthogonal by Löwdin's method, and our own script averages over energy, so counts and shares are approximate.", "A shell's centre is the mean energy of the middle 80% of its filled states, over all its element's atoms, and its marks are the means around their 10% and 90% points. Its count includes its share of the bonds, so a formally empty shell has one too.", "What a shell has below the lowest energy that is counted, as in the 2s bands of N, O and F, is left out, so its count can be short.", "Energies are from the valence-band top, and states are counted down to −12 eV. A shell may have gaps between its marks, so its centre is a mean and needn't be a level. Weight in a distant band can pull a mark far out, and the centre too.", "The U lowers the filled states of the shell that it acts on and raises the empty ones, so these figures depend on its size.", "The shares of the highest filled and the lowest empty state are means over any states that are degenerate with them. Those within 0.3 eV can differ, since a flatter band nearby can outweigh that state.", "The rest of the states lies in shells that aren't named, such as most elements' outer s, or in no orbital, as between the atoms. Most metals' empty p shells aren't projected on, so their neighbours' counts and shares take in part of that weight.", "The remaining notes are on the crystal's structure and ground state.", "r²SCAN+U can choose the wrong magnetic order, or give one to a crystal that really has none.", "A U can give moments to a compound with one d electron that really has none, as it does the metal SrVO₃, and VO₂, whose ions really pair."], "caution": "The crystal's structure or ground state is in some doubt; see the notes after the results.", "values": {"filled_shells": {"V 3d": {"electrons_per_atom": 2.9, "centre_eV": -3.4, "lower_mark_eV": -8.4, "upper_mark_eV": -0.2}, "C 2p": {"electrons_per_atom": 1.4, "centre_eV": -6.72, "lower_mark_eV": -7.9, "upper_mark_eV": -5.0}, "O 2p": {"electrons_per_atom": 4.7, "centre_eV": -3.98, "lower_mark_eV": -8.3, "upper_mark_eV": -1.3}}, "shares_within_0.3_eV_of_the_valence_band_top_percent": {"V 3d": 64, "O 2p": 32, "C 2p": 2, "the rest": 3}, "shares_within_0.3_eV_of_the_conduction_band_bottom_percent": {"V 3d": 78, "O 2p": 17, "C 2p": 3, "the rest": 3}, "shares_of_the_highest_filled_state_percent": {"V 3d": 61, "O 2p": 35, "C 2p": 1, "the rest": 3}, "shares_of_the_lowest_empty_state_percent": {"V 3d": 79, "O 2p": 14, "C 2p": 5, "the rest": 2}, "other_spins_edge_below_the_valence_band_top_eV": 0.68, "other_spins_edge_above_the_conduction_band_bottom_eV": 0.7, "top_and_bottom_have_opposite_spins": false}, "structure": {"cell": {"a": 4.556, "b": 5.454, "c": 9.163, "beta": 120.24}, "sites": [["V", "2a", 0, 0, 0], ["C", "4e", 0.331, 0.2306, 0.8251], ["O", "4e", 0.0717, 0.1941, 0.8376], ["O", "4e", 0.3093, 0.2043, 0.1863], ["O", "4e", 0.3654, 0.7021, 0.5449]], "relaxed_in": "r²SCAN+U (U = 1 eV on V)", "starting_structure": "a calculated one from the Alexandria database"}, "ground_state": {"method": "r²SCAN+U", "program": "our DFT code", "energy_above_hull_meV_per_atom": 53, "magnetic_order": "ferromagnetic"}, "notes_on_the_results": {"notes": ["The remaining notes are on the crystal's structure and ground state.", "The electrons with a U may settle in several states, and this is the lowest that a search found in this cell."]}, "run_times": {"this_property": ["Our DFT code, r²SCAN+U single point with density of states (18 atoms, 120 k-points, 840-point k-mesh for the density of states, spin-polarised): 41 s on 16 vCPUs (AMD EPYC)."]}}